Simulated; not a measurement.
{"formula": "Ti2In", "space_group": "I4/mmm", "property": "optical response and colour of a metal", "method": {"name": "r²SCAN", "program": "dft", "known_error": "In our tests on 21 metals, its reflectance near 633 nm missed the measured one by 4 percentage points in the median, but by 19 to 28 in copper, TiN and AuAl₂, and in an earlier test by 38 in VN."}, "notes": ["The spectrum is that of independent particles, without local fields or spin–orbit coupling. The free electrons' damping isn't calculated, but taken as 0.1 eV. The transitions between bands are smeared by 0.1 eV, and their lifetimes, which would smooth peaks and dips, are left out.", "A reflectance is a flat surface's at normal incidence, and the colour is that of its mirror reflection in daylight. They and ε are means over polarisations. The film is free-standing and has that mean ε, and the sunlight is AM1.5G. The sphere is far smaller than the wavelength, and a value for a range is a mean over photon energy. The dip is the lowest clear local minimum from 390 to 750 nm, and its place is only rough.", "These are the figures of the magnetic order that is given, and can change much with that order. The plasma energy and colour can be far off if the moments are false. Its magnetic order, with its orbitals, has less symmetry than the structure, and so adds to any difference between polarisations. Domains, or warmth, would average that part out.", "The lowest plasmon is taken as the first energy at which ε₁ rises through zero with an ε₂ under 2, or under 5 if that zero is sharp. The strongest peak of energy loss can lie far higher. Over 8 eV ε₁ often grazes zero, so the plasmon can be many eV wide, and another zero could have counted. Its energy hasn't been tested against measurement.", "The remaining notes are on the crystal's structure and ground state.", "r²SCAN can give a metal moments that are too large, or that the real one lacks, and can choose the wrong order."], "caution": "The crystal's structure or ground state is in some doubt; see the notes after the results.", "structure": {"cell": {"a": 3.335, "c": 10.011}, "sites": [["Ti", "4e", 0, 0, 0.3245], ["In", "2a", 0, 0, 0]], "relaxed_in": "r²SCAN", "starting_structure": "a calculated one, made by putting other elements into a structure from the Materials Project or the Crystallography Open Database and relaxing it with the learned potential PET-OMat"}, "values": {"unscreened_plasma_energy_of_free_electrons_eV": 3.45, "polarisation_of_plasmon_and_onset": "across c", "lowest_plasmon_eV": 14.61, "interband_onset_eV": null, "reflectance_percent": {"450 nm": 50, "550 nm": 50, "633 nm": 51, "650 nm": 51}, "permittivity_at_633_nm": {"ε1": 3.2, "ε2": 21}, "dip_in_reflectance": {"wavelength_nm": 390, "reflectance_percent": 45}, "interband_ε2": {"0.5 eV": 22, "0.75 eV": 23, "1 eV": 28, "1.25 eV": 26, "1.5 eV": 27, "2 eV": 21, "3 eV": 15, "5 eV": 9.0}, "colour_CIELAB": {"L*": 76, "a*": 1, "b*": 1, "C*": 1}, "sunlight_absorbed_by_an_opaque_piece_percent": 47, "daylight_through_a_10_nm_film_percent": 25, "width_of_hyperbolic_range_eV": null, "absorption_of_a_small_sphere_in_water_um2_per_um3": {"400 to 700 nm": 14, "700 to 1350 nm": 4.9}, "mean_interband_ε2_from_800_to_2500_nm": 26}, "ground_state": {"method": "r²SCAN", "program": "dft", "energy_above_hull_meV_per_atom": 0, "magnetic_order": "antiferromagnetic"}, "notes_on_the_results": {"notes": ["The free electrons' plasma energy is 3.45 eV (3.9 across c and 2.2 along c). The plasmon is given for light polarised across c, where the crystal conducts best. That polarisation's ε₁ first rises through zero at 0.72 eV, but with an ε₂ of 26 that is too damped to count as a plasmon. The lowest zero that is sharp, or has little loss, is the plasmon at 14.61 eV.", "Up to 8 eV, the mean ε₂ of the transitions between bands has local peaks of 29 at 1.0 eV and 11 at 5.4 eV. For light polarised across c, the ε₂ of the transitions between bands is already over 1 at 0.3 eV, the lowest energy that is looked at, so no onset is given. A clear window, in which it stays under 1 just above the plasmon, is looked for only where the plasmon lies under 5 eV.", "At 633 nm, by axis, ε is 1.3 + 25i across c and 7.1 + 13i along c. Depending on the polarisation, the reflectance runs from 41 to 59%, a contrast of 17 points by the unrounded values.", "The absorption of a small sphere of it in water has no strong, clear peak between 0.5 and 5 eV, but rises to 55 μm² per μm³ by 5 eV. The sphere's plasmon needs ε₁ near −3.5 and a small ε₂.", "From 2.00 eV to 3.05 eV, ε₁ is negative for one polarisation and positive for another, and that is the widest of several such stretches. But to count as hyperbolic it has to be larger in size than ε₂ in both, and no such range is 0.05 eV wide. Within that stretch it comes nearest at 2.52 eV, where ε is −2.8 + 16i across c and 13 + 14i along c.", "The order of its spins splits polarisations that the structure makes alike, so its contrast between polarisations and any hyperbolic range may owe something to that order, and aren't given as values.", "The remaining notes are on the crystal's structure and ground state.", "In its magnetic order, a distortion strains the crystal by up to 1.2%, which is averaged out in the structure that is given."]}, "run_times": {"this_property": ["r²SCAN single point with independent-particle optics (6 atoms, 2,000 k-points, 53 empty bands, spin-polarised): 18 min on 16 vCPUs (AMD EPYC)."]}}